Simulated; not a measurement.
{"formula": "Ba2InGaO5", "space_group": "Cmc2_1", "property": "elastic stiffness", "method": {"name": "r²SCAN, from the stresses under strains of about 1% with the atoms relaxed, at 0 K", "program": "dft", "known_error": "In our tests of r²SCAN on semiconductors and insulators without moments, the bulk modulus was typically 6% from the measured one (167 crystals), and the shear modulus 4%, mostly too high (57)."}, "notes": ["The constants are the independent ones, in Voigt's notation, with x along a and y in the plane of a and b.", "The first three moduli are a polycrystal's, as Hill's means of Reuss's and Voigt's bounds, and they give the sound speeds and the Debye temperature. The hydrostatic bulk modulus is a single crystal's, in the limit of zero pressure. The minimum conductivity is Cahill's estimate of what vibrations alone would carry in the same solid fully disordered, at high temperature, and isn't the crystal's.", "An elastically stable crystal can still have unstable vibrations.", "The remaining notes are on the crystal's structure and ground state.", "The gap in r²SCAN is typically 20 to 30% too narrow, by our tests."], "caution": "Some of these results are doubtful; see the notes after them.", "structure": {"cell": {"a": 3.409, "b": 15.148, "c": 11.095}, "sites": [["Ba", "4a", 0, 0.1105, 0], ["Ba", "4a", 0, 0.134, 0.3605], ["In", "4a", 0, 0.2115, 0.6504], ["Ga", "4a", 0, 0.4431, 0.2369], ["O", "4a", 0, 0.0524, 0.6568], ["O", "4a", 0, 0.2906, 0.0259], ["O", "4a", 0, 0.3217, 0.2791], ["O", "4a", 0, 0.3488, 0.6738], ["O", "4a", 0, 0.4998, 0.3803]], "relaxed_in": "r²SCAN", "starting_structure": "a calculated one from the Alexandria database"}, "values": {"bulk_modulus_GPa": 81.4, "shear_modulus_GPa": 34.6, "young_modulus_GPa": 90.9, "poisson_ratio": 0.31, "elastically_stable": true, "elastic_constants_GPa": {"C11": 188, "C12": 57.4, "C13": 44.2, "C22": 102, "C23": 77.2, "C33": 97.6, "C44": 42.3, "C55": 42.8, "C66": 48.6}, "density_g_per_cm3": 6.25, "hydrostatic_bulk_modulus_GPa": 79.9, "bulk_modulus_bounds_GPa": [79.9, 82.8], "shear_modulus_bounds_GPa": [28.5, 40.7], "universal_anisotropy_index": 2.2, "bulk_over_shear_modulus": 2.35, "young_moduli_along_x_y_z_GPa": [156, 38.1, 39.3], "linear_compressibilities_along_x_y_z_per_TPa": [2.78, 3.57, 6.17], "longitudinal_sound_speed_km_per_s": 4.52, "transverse_sound_speed_km_per_s": 2.35, "mean_sound_speed_km_per_s": 2.63, "debye_temperature_K": 311, "minimum_lattice_thermal_conductivity_W_per_m_K": 0.81}, "ground_state": {"method": "r²SCAN", "program": "dft", "energy_above_hull_meV_per_atom": 90, "magnetic_order": "none"}, "notes_on_the_results": {"notes": ["The crystal is so anisotropic that its polycrystal's shear modulus, and what follows from that, is only a rough guide.", "The remaining notes are on the crystal's structure and ground state.", "The crystal lies 90 meV per atom above another structure of this formula, one from the Materials Project in space group Imma."]}, "run_times": {"this_property": ["r²SCAN relaxation in a fixed cell for the elastic constants, 7 runs (18 atoms, 80 k-points): from 10 s (4 steps) to 54 s (6 steps) on 16 vCPUs, summing to 3.3 min."]}}